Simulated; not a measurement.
{"formula": "Zr4Rh5Ir", "space_group": "C2/m", "property": "relaxed structure and formation energy", "method": {"name": "r²SCAN", "program": "dft", "known_error": "On alloys and other crystals with few anions or none in our tests, it missed measured formation enthalpies by 0.05 eV per atom and volumes by 1.5% on average. Its competing phases and elements may have used any of our builds. Put on one zero, their energies agreed within 0.13 meV per atom in nine of ten, but about one magnetic run in fifty ended in another state."}, "notes": ["A learned potential took the relaxation's first steps, and DFT finished it. No distortion of lower symmetry was looked for, except any that an order of spins or orbitals brings, so the crystal may be unstable against one.", "The values with spin–orbit coupling rest on a further run, with no atom moved. All the others leave it out.", "The hull is built from a list of measured and predicted phases of these elements, in the same method. Most of those were relaxed by a learned potential and then loosely by DFT, which in a few left the potential's cell as it was.", "In our tests the cohesive energies of 22 transition metals missed by 0.4 eV per atom on average, and a compound carries its elements' errors in proportion.", "The states at the Fermi level are averaged over about 0.1 eV.", "A label such as Zr1 counts that element's sites, in the structure's order.", "The formation energy is relative to ω-Zr (lower in r²SCAN than its usual form), fcc Rh and fcc Ir.", "Our list of phases has no other structure of this formula, so none was compared."], "structure": {"cell": {"a": 14.838, "b": 4.3, "c": 5.622, "beta": 111.11}, "sites": [["Zr", "4i", 0.1959, 0, 0.6238], ["Zr", "4i", 0.4193, 0, 0.1593], ["Rh", "2a", 0, 0, 0], ["Rh", "4i", 0.205, 0, 0.1191], ["Rh", "4i", 0.3856, 0, 0.6508], ["Ir", "2c", 0, 0, 0.5]], "relaxed_in": "r²SCAN", "before_relaxation": {"source": "a calculated one from the Alexandria database", "space_group": "C2/m", "cell": {"a": 14.934, "b": 4.329, "c": 5.665, "beta": 110.84}, "sites": [["Zr", "4i", 0.1961, 0, 0.6241], ["Zr", "4i", 0.4187, 0, 0.1604], ["Rh", "2a", 0, 0, 0], ["Rh", "4i", 0.2046, 0, 0.1183], ["Rh", "4i", 0.386, 0, 0.6512], ["Ir", "2c", 0, 0, 0.5]]}}, "values": {"formation_energy_eV_per_atom": -0.869, "energy_above_hull_meV_per_atom": 18, "cohesive_energy_eV_per_atom": 6.58, "band_gap_eV": 0.0, "states_at_fermi_level_per_eV_per_atom": 0.4, "unenhanced_sommerfeld_coefficient_mJ_per_K2_per_mol_of_atoms": 0.94, "density_g_per_cm3": 10.64, "volume_Å3_per_atom": 16.73, "magnetic_order": "none", "formation_energy_with_spin_orbit_eV_per_atom": -0.864, "band_gap_with_spin_orbit_eV": 0.0, "states_at_fermi_level_with_spin_orbit_per_eV_per_atom": 0.4, "dimensions_of_bonding": 3, "is_polar": false, "nearest_neighbours_Å": {"Zr–Rh": 2.67, "Zr–Ir": 2.73}, "neighbours": {"Zr1": "7 Rh at 2.67 to 2.89 Å, 1 Ir at 2.73 Å and 5 Zr (2 at 3.24, 2 at 3.28 and 1 at 3.59 Å)", "Zr2": "8 Rh at 2.70 to 3.11 Å, 2 Ir at 2.84 Å and 4 Zr (2 at 3.24, 1 at 3.47 and 1 at 3.59 Å)", "Rh1": "4 Zr at 2.76 Å, 2 Ir at 2.81 Å and 6 Rh (2 at 2.87 and 4 at 2.99 Å) [cuboctahedron]", "Rh2": "7 Zr at 2.71 to 3.11 Å and 6 Rh at 2.87 to 3.22 Å", "Rh3": "6 Zr at 2.67 to 2.98 Å, 5 Rh (2 at 2.99, 2 at 3.06 and 1 at 3.22 Å) and 2 Ir at 3.04 Å", "Ir": "6 Zr (2 at 2.73 and 4 at 2.84 Å) and 6 Rh (2 at 2.81 and 4 at 3.04 Å) [cuboctahedron]"}, "lowest_mixture_of_other_formulas": [{"formula": "Zr3Rh5", "space_group": "Cmcm", "share_of_atoms": 0.743, "formation_energy_eV_per_atom": -0.865, "structure_is_from": "the Materials Project"}, {"formula": "Zr3RhIr2", "space_group": "Immm", "share_of_atoms": 0.214, "formation_energy_eV_per_atom": -0.968, "structure_is_by_analogy": true}, {"formula": "ZrIr2", "space_group": "I4_1/amd", "share_of_atoms": 0.043, "formation_energy_eV_per_atom": -0.863, "structure_is_from": "Alexandria"}], "energy_above_that_mixture_meV_per_atom": 18}, "notes_on_the_results": {"notes": ["No lower state came from starting with parallel or opposed spins."]}, "run_times": {"relaxation_and_ground_state": ["The learned potential PET-MAD, first guess at the structure, which DFT may not use (10 atoms): 19 s on 4 vCPUs (AMD EPYC).", "r²SCAN single point, 5 runs (10 atoms): from 13 s (200 k-points, light settings) to 19 s (240 k-points, light settings) on 4 vCPUs (AMD EPYC), summing to 86 s.", "r²SCAN single point, 9 runs: from 9 s (10 atoms, 200 k-points, spin-polarised, light settings) to 35 s (20 atoms, 128 k-points, spin-polarised, light settings) on 16 vCPUs (AMD EPYC), summing to 2.3 min.", "r²SCAN relaxation, 2 runs (10 atoms): 14 s (243 k-points, 6 steps) and 18 s (576 k-points, 4 steps) on 16 vCPUs (AMD EPYC).", "r²SCAN single point with band energies (10 atoms, 315 k-points, bands at 372 k-points): 18 s on 16 vCPUs (AMD EPYC).", "r²SCAN single point with density of states (10 atoms, 135 k-points, 1,080-point k-mesh for the density of states): 11 s on 16 vCPUs (AMD EPYC).", "r²SCAN+SOC single point with density of states (10 atoms, 135 k-points, 1,080-point k-mesh for the density of states): 53 s on 16 vCPUs (AMD EPYC).", "Together these used 74 vCPU-minutes."]}}